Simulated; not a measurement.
{"formula": "LiSr2ReO6", "space_group": "I4/m", "property": "elastic stiffness", "method": {"name": "r²SCAN, from the stresses under strains of about 1% with the atoms relaxed, at 0 K", "program": "dft", "known_error": "In our tests of r²SCAN on semiconductors and insulators without moments, the bulk modulus was typically 6% from the measured one (167 crystals), and the shear modulus 4%, mostly too high (57)."}, "notes": ["The constants are the independent ones, in Voigt's notation, with x along a and y in the plane of a and b.", "The first three moduli are a polycrystal's, as Hill's means of Reuss's and Voigt's bounds, and they give the sound speeds and the Debye temperature. The hydrostatic bulk modulus is a single crystal's, in the limit of zero pressure. The minimum conductivity is Cahill's estimate of what vibrations alone would carry in the same solid fully disordered, at high temperature, and isn't the crystal's.", "An elastically stable crystal can still have unstable vibrations.", "The values leave out spin–orbit coupling.", "The remaining notes are on the crystal's structure and ground state.", "The gap in r²SCAN is typically 20 to 30% too narrow, by our tests."], "structure": {"cell": {"a": 5.527, "c": 7.969}, "sites": [["Li", "2a", 0, 0, 0], ["Sr", "4d", 0, 0.5, 0.25], ["Re", "2b", 0, 0, 0.5], ["O", "4e", 0, 0, 0.2643], ["O", "8h", 0.2245, 0.3033, 0]], "relaxed_in": "r²SCAN", "starting_structure": "a calculated one from the Materials Project"}, "values": {"bulk_modulus_GPa": 98.7, "shear_modulus_GPa": 40.4, "young_modulus_GPa": 107, "poisson_ratio": 0.32, "elastically_stable": true, "elastic_constants_GPa": {"C11": 179, "C12": 38.9, "C13": 78.3, "C33": 138, "C44": 35.1, "C66": 40.2, "C16": 5.7}, "density_g_per_cm3": 6.33, "hydrostatic_bulk_modulus_GPa": 98.7, "bulk_modulus_bounds_GPa": [98.7, 98.7], "shear_modulus_bounds_GPa": [38.6, 42.2], "universal_anisotropy_index": 0.47, "bulk_over_shear_modulus": 2.44, "young_moduli_along_x_y_z_GPa": [134, 134, 82.2], "linear_compressibilities_along_x_y_z_per_TPa": [3.35, 3.35, 3.44], "longitudinal_sound_speed_km_per_s": 4.91, "transverse_sound_speed_km_per_s": 2.52, "mean_sound_speed_km_per_s": 2.83, "debye_temperature_K": 366, "minimum_lattice_thermal_conductivity_W_per_m_K": 1.0}, "ground_state": {"method": "r²SCAN", "program": "dft", "energy_above_hull_meV_per_atom": 0, "magnetic_order": "none"}, "run_times": {"this_property": ["r²SCAN relaxation in a fixed cell for the elastic constants, 4 runs (10 atoms, 144 k-points): from 7 s (4 steps) to 15 s (5 steps) on 16 vCPUs (AMD EPYC), summing to 44 s.", "r²SCAN relaxation in a fixed cell for the elastic constants (10 atoms, 144 k-points, 1 step): 7 s on 4 vCPUs (AMD EPYC).", "Together these used 12 vCPU-minutes."]}}